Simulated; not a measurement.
{"title": "Selective deposition: Hf(NMe₂)₄ [tetrakis(dimethylamido)hafnium] on a layer of the inhibitor MeSH [methanethiol] on bare Ru(0001)", "layer": {"each_molecule_binds_by": "MeSH → CH₃S* + ½ H₂", "molecules_in_the_full_cell": 10, "molecules_per_nm2": 6.3, "note": "The layer is taken as given here, whether or not it would form and last at a process's temperature."}, "notation": "A star marks what is bound to the surface, and an inhibitor's group is written as its formula in square brackets.", "series": [{"series": "Selective deposition: Hf(NMe₂)₄ [tetrakis(dimethylamido)hafnium] on a layer of MeSH [methanethiol] on each surface", "what_changes": "the surface"}, {"series": "Selective deposition: each precursor on a layer of MeSH [methanethiol] on bare Ru(0001)", "what_changes": "the precursor"}, {"series": "Selective deposition: Hf(NMe₂)₄ [tetrakis(dimethylamido)hafnium] on a layer of each inhibitor on bare Ru(0001)", "what_changes": "the inhibitor"}], "method": {"slab": "The slab was cut from the bulk crystal, with 4 atomic layers. The lowest 2 are held at the bulk's places. Its pattern was then repeated in a wider cell. Learned potentials proposed the layer's packing. For this record DFT relaxed all but the 50 held atoms of the slab's 150 (Ru₁₀₀C₁₀H₃₀S₁₀), in a periodic cell of 13.49 by 13.49 Å at 120° (1.57 nm²) that is 30 Å high. Those atoms and that height are the full layer's.", "dft": "Plane-wave PAW DFT, with a cutoff of 510 eV (around which the plane waves fade out), a 2×2 mesh of k-points shifted from Γ by 0.5 and 0.5 of a step, Gaussian smearing of 0.2 eV and a dipole correction. Each gas is one molecule in a box, at the same cutoff. Structures were converged on r²SCAN+rVV10's own forces, to 0.05 eV/Å, or at worst 0.1, unless a doubt says otherwise, by our optimiser, in which a learned potential only chooses the next point. Each energy is then a single point with a search for lower electronic states, magnetic ones included. The values in optB88-vdW and rev-vdW-DF2 are such single points on r²SCAN+rVV10's structures, and not those methods' own minima or saddles.", "search": "The structures were proposed by the potential PET-MAD (PET-MAD-S 1.6, learned from r²SCAN without spin), with D3(BJ) added. For binding, the whole precursor was dropped on the layer from up to 30 starts, and the lowest were briefly annealed with the layer. A reaction's own start counts as bound too, unless the potential's way in to it has a hump that would hinder it. A lower start behind such a hump is noted, or listed as a reaction if it binds by over 1.8 eV. Each search's energies count from the lowest, in DFT, of a few forms of the layer alone, among them any lower one that it had itself made. These reactions were searched, unless a note says otherwise: the sort that is fastest on the clean face and up to two others, at the roomiest places that the layer leaves, and the likeliest of a few sorts of attack on the inhibitor. For each, the precursor was lowered into the layer from up to 30 starts, held with its bonds half made, and annealed. The lowest structures were climbed to saddles, or scanned along those bonds. Where the top was low, the precursor was also drawn back out by stages, to look for a higher point on its way in. DFT then converged the best path's top and its products, but didn't follow the path between them. A saddle has a negative curvature in DFT along the reacting bonds, and may have soft unstable motions besides. Where none was reached, the top is a structure that springs held, without the springs' energy, which can lie above or below the true saddle. Where the way in has a top too, the values are for the one whose free energy at 500 K is estimated to be higher, and each rate takes whichever is higher by its own method and temperature. A second learned potential also annealed some of the best structures, and its structure is used where DFT found that clearly lower. A lower pose or path, or another reaction altogether, may exist.", "states": "All of these are r²SCAN+rVV10's, unless a key names another method. An atom's number is its place in the cell, and a bonded neighbour is any atom within about 1.3 times the sum of the covalent radii, which at a saddle can be a mere contact. Energies count from the surface before the step, with any arriving gas far away. The dipole is the whole cell's, and is positive where its positive end is on top. The room above a site is the mean distance to the inhibitors' nearest heavy atom from points 1.5, 3 and 4.5 Å above it, each counted up to 6 Å. Positions are those of the precursor and the atoms that hold it, with the vacuum along +z.", "rates": "Rates are by transition-state theory, from each named method's energies on r²SCAN+rVV10's structures, with a value for each temperature. The spread is the range of the methods' logarithms. rev-vdW-DF2 and optB88-vdW are close kin, so their agreement shows little. Gases are ideal, with their translation, rigid rotation, symmetry number and spin. Estimated vibrations come from a rule of ours, which turns a gas's rigid motions into soft vibrations and is fitted to calculated ones, so their prefactors are only typical ones. On 919 calculated states, most of them outside that fit, it misses the free energy's thermal part by 12% on average (about 13-fold in a rate at 280 °C), and by far more with bulky ligands, so it's shifted to match a like calculated state where there is one. For a bulky precursor that is bonded or reacting on an insulator's layer, that shift instead comes from fits of ours to how tightly its structure is held, made on about 4,000 calculated states. With each face left out in turn, they miss those states' thermal part by 5% on average (about threefold in a rate at 250 °C). They're less sure in the most crowded states, and at a top that is no saddle. On a conductor's layer the same fits are used, and are less sure, since they were made on insulators. They're corrected there by half of their mean miss on the clean face, for that precursor or else for others. Every site is taken to cover 0.2 nm², to match the calculated one, to ignore its neighbours and to trap each molecule that strikes it while it's empty. Desorption follows from that by detailed balance. “At once” marks a constant over kT/h, about 10¹³ s⁻¹, where this theory fails and no spread is given. A reaction's rate is how fast an unreacted site is converted for good, if that were its only reaction. A product can fall back until its by-product leaves, or until a further step uses it up, which is assumed to take a second. Only the time that a site spends unreacted is counted, so a rate can exceed that step's. An H atom that splits off an arriving molecule on a metal is assumed not to return. The rate includes the wait for a molecule, so it can't exceed the collisions, and methods that all reach that limit may still differ on the barrier. Tunnelling, other conformers and a weakly bound molecule's free gliding are left out, so the spread isn't the whole error. These are single steps on an ideal face, and not rates of growth."}, "known_errors": ["This method's transition states missed our check against measurements: r²SCAN+rVV10 put 18 of 19, mostly of small molecules on silicon and metals, lower against the gas than experiments do, and was off by 0.38 eV on average (76% of their mean size, or 3.7 decades in a rate at 250 °C), and rev-vdW-DF2 by 0.30 eV (59%). A second check judged r²SCAN+rVV10's mean errors by pass marks that we fixed beforehand. Its measurements are mostly of small molecules, and its desorptions mostly of weakly bound ones, near 200 K. The 55 free-energy barriers to desorption from metals were 22% off, mostly too high, which passes, but is no better than guessing one value for all (rev-vdW-DF2 was 30% off, mostly too low, and misses). Without Au and Ag r²SCAN+rVV10's error is 32%, which would miss. The 31 on bare oxides and graphite were 18% off, which passes (rev-vdW-DF2 was 29% off, and misses). The 20 prefactors of desorption were 1.5 decades off, mostly too high, which only just passes, but is no better than guessing one value for all. The 16 free-energy barriers to a first reaction on metals were 26% off, mostly too low, which misses (rev-vdW-DF2 was 26% off, mostly too low, and misses). The 14 free-energy barriers to a layer's decomposition on metals were 51% off, mostly too high, which misses, and is no better than guessing one value for all (rev-vdW-DF2 was 50% off, and misses). The worst was four times too high, in a perfect layer that left its fragments no free site, and 3 more layers gave no value. The 10 chances that a precursor reacts at a collision were 4.2 decades off, too high in 8, which misses, and is no better than guessing one value for all (rev-vdW-DF2 was 4.0 decades off, too high in 8, and misses). About half of those references are our estimates from the dose that saturates a face, whereas the calculation is for its best site. The 12 chances that H₂ or CH₄ reacts at a collision with a metal were 1.6 decades off, too high in 12, which passes (rev-vdW-DF2 was 1.0 decades off, too high in 10, and passes). The 43 full layers' densities were 27% off, which misses. On metals the outcome was right for 42 of 43 molecules that react on heating, and 18 of 27 that leave whole, which misses. Another 5 of its slowest cases hadn't ended. No rate was checked for a precursor of Mo, Ru or Hf, on a native oxide, or for any precursor on a layer.", "The layer is one packing in a small periodic cell, on an ideal slab, and a missing molecule repeats in every cell. A real layer has a range of gaps, and boundaries and dirt, and can spread aside to make room. A co-reactant can also change it, as by hydrolysing a silane's remaining ligands. So these numbers don't say whether a real film grows. No barrier in a layer has been checked against a measurement.", "Forty cases on layers were searched again, from another seed and with twice the effort. In r²SCAN+rVV10, 76 bound states moved by 0.06 eV on average (5% of the binding), and three were lower by 0.2 to 0.9 eV. 126 reactions' tops moved by 0.15 eV (13% of their mean distance from the gas's level): 12 were lower by 0.2 to 1.3 eV, and 14 higher by 0.2 to 1.0. So the fastest rate at 250 °C moved over a hundredfold on 17 of 75 faces. Both searches share their potentials and their rules for sites, and can miss the same path.", "Outside the rates, energies are electronic ones, extrapolated to no smearing, with no zero-point, thermal or entropy terms and no spin–orbit coupling. They hold for this slab and coverage, and the slab's size wasn't varied for this case.", "These are calculated steps on ideal slabs, and no forecast of whether or where a film grows, even where the methods agree. A rule that we built on such steps called 22 of 50 published cases of selective deposition rightly (44%), where always saying “no selectivity” gets 25."], "on_the_full_layer": {"the_layer_alone": {"room_above_the_roomiest_site_Å": 1.8, "work_function_eV": 3.05, "dipole_e_Å": 1.81}, "binding": {"value": {"quantity": "adsorption energy of the whole precursor, which is negative where it binds", "eV": {"r²SCAN+rVV10": -0.73, "optB88-vdW": -0.86, "rev-vdW-DF2": -0.58}, "agreement": "The slab's 3 methods with dispersion agree on the sign, and span 0.28 eV, or 38% of r²SCAN+rVV10's value."}, "held_by": "no bond or hydrogen bond, going by distances", "shortest_distances_Å": {"its Hf to an inhibitor's H": 3.46}, "height_of_its_Hf_above_the_undisturbed_layer's_highest_heavy_atom_Å": 3.9, "bader_charge_of_the_bound_molecule_e": 0.01}, "reactions": [{"sort": "scission of one of its C–H bonds", "equation": "Hf(NMe₂)₄ → C₈H₂₃HfN₄* + H*, by C–H scission", "outcome": "DFT converged a saddle, which in the learned potential leads from the whole precursor to the products. On the way in between the inhibitors, the potential found no hump that lay above both its own top of the reaction and a level 1.1 eV under the gas.", "values": [{"quantity": "energy of the saddle, from the layer and the gas apart", "eV": {"r²SCAN+rVV10": 0.96, "optB88-vdW": 1.26, "rev-vdW-DF2": 1.51}, "agreement": "The slab's 3 methods with dispersion agree on the sign, and span 0.55 eV, or 57% of r²SCAN+rVV10's value."}, {"quantity": "barrier, from the bound precursor to the saddle", "eV": {"r²SCAN+rVV10": 1.69, "optB88-vdW": 2.11, "rev-vdW-DF2": 2.09}, "agreement": "The slab's 3 methods with dispersion span 0.42 eV, or 25% of r²SCAN+rVV10's value."}, {"quantity": "that top less the same reaction's on the clean face, each from its own reactants apart, in its own cell and at its own best site, which needn't be the same one", "eV": {"r²SCAN+rVV10": 4.53, "optB88-vdW": 3.98, "rev-vdW-DF2": 4.34}, "agreement": "The slab's 3 methods with dispersion agree on the sign, and span 0.55 eV, or 12% of r²SCAN+rVV10's value."}, {"quantity": "reaction energy with all the products on the surface, from the layer and the gas apart", "eV": {"r²SCAN+rVV10": 0.22, "optB88-vdW": 0.56, "rev-vdW-DF2": 0.82}, "agreement": "The slab's 3 methods with dispersion agree on the sign, and span 0.60 eV, or 273% of r²SCAN+rVV10's value."}], "states": [{"state": "the reaction's top", "energy_eV": 0.96, "lengths_Å": {"C154–H158": 1.63, "H158–Ru85": 1.81, "C154–Ru85": 2.95}, "height_of_its_Hf_above_the_undisturbed_layer's_highest_heavy_atom_Å": 1.0, "bonded_neighbours_Å": {"Ru85": "H158 1.81, 9 Ru at 2.55 to 2.74", "C154": "H159 1.09, H160 1.09, N153 1.33", "H158": "Ru85 1.81"}, "bader_charges_e": {"Ru85": 0.08, "C154": 0.53, "H158": -0.16}, "work_function_eV": 2.97, "dipole_e_Å": 1.85}, {"state": "the products on the surface", "energy_eV": 0.22, "lengths_Å": {"C154–H158": 2.58, "H158–Ru85": 1.82, "C154–Ru85": 3.6}, "height_of_its_Hf_above_the_undisturbed_layer's_highest_heavy_atom_Å": 1.1, "bonded_neighbours_Å": {"Ru85": "H158 1.82, S122 2.54, 9 Ru at 2.57 to 2.83", "C154": "H159 1.08, H160 1.09, N153 1.27", "H158": "Ru89 1.78, Ru85 1.82, Ru90 1.85"}, "bader_charges_e": {"Ru85": 0.15, "C154": 0.73, "H158": -0.27}, "work_function_eV": 2.67, "dipole_e_Å": 2.12}], "positions_Å": {"the reaction's top": "Ru85 -0.01 3.16 12.29; S112 -3.49 4.14 14.35; S137 -1.64 6.71 14.38; Hf151 -2.38 5.28 16.75; C152 0.91 4.92 16.88; N153 -0.30 4.60 16.13; C154 -0.14 3.69 15.18; H155 0.96 4.31 17.79; H156 1.80 4.71 16.28; H157 0.93 5.96 17.21; H158 -0.05 4.32 13.68; H159 -1.01 3.10 14.90; H160 0.83 3.20 15.09; C161 -4.00 3.25 18.46; N162 -2.76 3.54 17.76; C163 -1.84 2.44 17.97; H164 -3.83 3.15 19.54; H165 -4.73 4.04 18.29; H166 -4.44 2.30 18.12; H167 -0.89 2.62 17.48; H168 -2.25 1.50 17.58; H169 -1.65 2.28 19.05; C170 -0.94 5.76 19.46; N171 -1.49 6.35 18.26; C172 -1.40 7.79 18.33; H173 -0.99 4.67 19.42; H174 -1.49 6.09 20.36; H175 0.11 6.05 19.62; H176 -1.90 8.25 17.47; H177 -1.88 8.18 19.24; H178 -0.36 8.14 18.34; C179 -5.39 6.33 16.18; N180 -4.24 6.20 17.05; C181 -4.61 6.71 18.35; H182 -6.24 5.74 16.55; H183 -5.74 7.37 16.13; H184 -5.18 6.02 15.15; H185 -3.81 6.58 19.08; H186 -4.86 7.79 18.31; H187 -5.51 6.21 18.74"}}, {"sort": "scission of its Hf–NMe₂ bond", "equation": "Hf(NMe₂)₄ → Hf(NMe₂)₃* + NMe₂*", "outcome": "DFT converged a saddle.", "doubts": ["Some of these results are doubtful; see the notes after them."], "values": [{"quantity": "energy of the saddle, from the layer and the gas apart", "eV": {"r²SCAN+rVV10": 1.46, "optB88-vdW": 1.65, "rev-vdW-DF2": 1.92}, "agreement": "The slab's 3 methods with dispersion agree on the sign, and span 0.46 eV, or 32% of r²SCAN+rVV10's value."}, {"quantity": "barrier, from the bound precursor to the saddle", "eV": {"r²SCAN+rVV10": 2.18, "optB88-vdW": 2.5, "rev-vdW-DF2": 2.5}, "agreement": "The slab's 3 methods with dispersion span 0.32 eV, or 15% of r²SCAN+rVV10's value."}, {"quantity": "that top less the same reaction's on the clean face, each from its own reactants apart, in its own cell and at its own best site, which needn't be the same one", "eV": {"r²SCAN+rVV10": 4.65, "optB88-vdW": 4.21, "rev-vdW-DF2": 4.48}, "agreement": "The slab's 3 methods with dispersion agree on the sign, and span 0.44 eV, or 9% of r²SCAN+rVV10's value."}, {"quantity": "reaction energy with all the products on the surface, from the layer and the gas apart", "eV": {"r²SCAN+rVV10": 1.0, "optB88-vdW": 1.16, "rev-vdW-DF2": 1.44}, "agreement": "The slab's 3 methods with dispersion agree on the sign, and span 0.44 eV, or 44% of r²SCAN+rVV10's value."}], "states": [{"state": "the reaction's top", "energy_eV": 1.46, "lengths_Å": {"Hf151–N162": 2.55, "N162–Ru76": 2.3}, "height_of_its_Hf_above_the_undisturbed_layer's_highest_heavy_atom_Å": 1.2, "bonded_neighbours_Å": {"Ru76": "N162 2.30, 9 Ru at 2.65 to 2.76", "Hf151": "N171 2.07, N153 2.08, N180 2.08, N162 2.55, H169 2.11, H166 2.20, S122 2.58, C163 2.63, C161 2.64", "N162": "C163 1.44, C161 1.44, Ru76 2.30, Hf151 2.55"}, "bader_charges_e": {"Ru76": 0.19, "Hf151": 2.38, "N162": -1.11}, "work_function_eV": 3.24, "dipole_e_Å": 1.63}, {"state": "the products on the surface", "energy_eV": 1.0, "lengths_Å": {"Hf151–N162": 3.89, "N162–Ru76": 2.02}, "height_of_its_Hf_above_the_undisturbed_layer's_highest_heavy_atom_Å": 1.6, "bonded_neighbours_Å": {"Ru76": "N162 2.02, 9 Ru at 2.66 to 2.76", "Hf151": "N180 2.04, N153 2.05, N171 2.05, H166 2.21, S122 2.54", "N162": "C161 1.41, C163 1.44, Ru76 2.02"}, "bader_charges_e": {"Ru76": 0.27, "Hf151": 2.34, "N162": -1.06}, "work_function_eV": 2.65, "dipole_e_Å": 2.14}], "notes_on_the_results": {"doubts": ["Its saddle wasn't followed down to the reactants and the products.", "The search moved inhibitors by up to 1.7 Å across the face, and the energies include that. No barrier to those moves was calculated, so the layer may block more than this shows."]}}, {"sort": "an attack at the S that anchors the inhibitor, with a ligand going to the face's Ru", "equation": "[CH₃S]* + Hf(NMe₂)₄ → NMe₂* + [CH₃S]Hf(NMe₂)₃"}], "rates": {"celsius": [150, 250, 350], "gas_pressure_Pa": 10, "log10_collisions_with_a_site_per_second": [4.1, 4.1, 4.0], "the_whole_molecule": {"vibrations": "estimated", "entropy_of_adsorption_J_per_mol_K_at_250_C_and_1_bar": -215, "desorption": {"log10_rate_constant_per_second": {"r²SCAN+rVV10": [11.8, "at once", "at once"], "rev-vdW-DF2": ["at once", "at once", "at once"], "optB88-vdW": [10.2, 11.9, 13.1]}}, "log10_share_of_sites_taken_if_it_did_not_react": {"r²SCAN+rVV10": [-7.6, -9.1, -10.1], "rev-vdW-DF2": [-9.4, -10.5, -11.3], "optB88-vdW": [-6.1, -7.8, -9.0], "spread": [3.3, 2.7, 2.3]}}, "reactions": [{"equation": "Hf(NMe₂)₄ → C₈H₂₃HfN₄* + H*, by C–H scission", "note": "By r²SCAN+rVV10 at 150 °C its H could return within a second, so its rate holds only if that H is carried off.", "vibrations": "estimated", "over_its_transition_state_from_the_bound_molecule": {"log10_prefactor_per_second_at_250_C": 9.2, "arrhenius_activation_energy_eV_at_250_C": {"r²SCAN+rVV10": 1.49, "rev-vdW-DF2": 1.89, "optB88-vdW": 1.92}, "log10_rate_constant_per_second": {"r²SCAN+rVV10": [-8.5, -5.2, -2.8], "rev-vdW-DF2": [-13.3, -9.0, -6.1], "optB88-vdW": [-13.6, -9.3, -6.3], "spread": [5.1, 4.1, 3.5]}}, "log10_reverse_rate_constant_per_second": {"r²SCAN+rVV10": [3.7, 5.5, 6.7], "rev-vdW-DF2": [4.3, 6.0, 7.1], "optB88-vdW": [4.2, 5.9, 7.0], "spread": [0.6, 0.5, 0.4]}, "log10_chance_that_a_colliding_molecule_reacts_before_it_leaves": {"r²SCAN+rVV10": [-20.3, -18.4, -17.0], "rev-vdW-DF2": [-26.8, -23.6, -21.4], "optB88-vdW": [-23.8, -21.2, -19.4], "spread": [6.5, 5.2, 4.4]}, "log10_rate_per_site_per_second_if_it_were_the_only_reaction": {"r²SCAN+rVV10": [-16.2, -14.3, -12.9], "rev-vdW-DF2": [-22.7, -19.5, -17.3], "optB88-vdW": [-19.7, -17.1, -15.3], "spread": [6.5, 5.2, 4.4]}}, {"equation": "Hf(NMe₂)₄ → Hf(NMe₂)₃* + NMe₂*", "note": "By r²SCAN+rVV10 at 150 °C its product mostly falls back, so its rate rests on the assumed further step, and would be higher if that is quicker.", "vibrations": "estimated", "over_its_transition_state_from_the_bound_molecule": {"log10_prefactor_per_second_at_250_C": 8.1, "log10_rate_constant_per_second": {"r²SCAN+rVV10": [-17.1, -12.3, -9.0], "rev-vdW-DF2": [-20.9, -15.4, -11.6], "optB88-vdW": [-20.9, -15.4, -11.6], "spread": [3.8, 3.1, 2.6]}}, "log10_rate_per_site_per_second_if_it_were_the_only_reaction": {"r²SCAN+rVV10": [-29.9, -27.7, -26.2], "rev-vdW-DF2": [-35.1, -32.0, -29.8], "optB88-vdW": [-31.8, -29.3, -27.5], "spread": [5.2, 4.3, 3.6]}}, {"equation": "[CH₃S]* + Hf(NMe₂)₄ → NMe₂* + [CH₃S]Hf(NMe₂)₃, where the inhibitor's group is in square brackets", "vibrations": "estimated", "over_its_transition_state_from_the_bound_molecule": {"log10_prefactor_per_second_at_250_C": 8.3, "log10_rate_constant_per_second": {"r²SCAN+rVV10": [-16.2, -11.6, -8.4], "rev-vdW-DF2": [-21.4, -15.7, -11.9], "optB88-vdW": [-22.5, -16.6, -12.6], "spread": [6.3, 5.0, 4.2]}}, "log10_rate_per_site_per_second_if_it_were_the_only_reaction": {"r²SCAN+rVV10": [-23.9, -20.7, -18.4], "rev-vdW-DF2": [-30.8, -26.3, -23.1], "optB88-vdW": [-28.5, -24.4, -21.6], "spread": [6.9, 5.6, 4.7]}}]}}, "on_the_layer_with_one_molecule_missing": {"the_layer_alone": {"room_above_the_roomiest_site_Å": 3.0, "work_function_eV": 2.89, "dipole_e_Å": 1.94}, "binding": {"doubts": ["Some of these results are doubtful; see the notes after them."], "value": {"quantity": "adsorption energy of the whole precursor, which is negative where it binds", "eV": {"r²SCAN+rVV10": -0.77, "optB88-vdW": -0.55, "rev-vdW-DF2": -0.26}, "agreement": "The slab's 3 methods with dispersion agree on the sign, and span 0.51 eV, or 66% of r²SCAN+rVV10's value."}, "held_by": "bonding of its Hf to an inhibitor's S", "shortest_distances_Å": {"its Hf to an inhibitor's S": 2.94}, "height_of_its_Hf_above_the_undisturbed_layer's_highest_heavy_atom_Å": 1.0, "bader_charge_of_the_bound_molecule_e": 0.06, "notes_on_the_results": {"doubts": ["The search moved inhibitors by up to 1.8 Å across the face, and the energies include that. No barrier to those moves was calculated, so the layer may block more than this shows."]}}, "reactions": [{"sort": "scission of one of its C–H bonds", "equation": "Hf(NMe₂)₄ → C₈H₂₃HfN₄* + H*, by C–H scission", "outcome": "DFT converged a saddle, which in the learned potential leads from the whole precursor to the products.", "doubts": ["Some of these results are doubtful; see the notes after them."], "values": [{"quantity": "energy of the saddle, from the layer and the gas apart", "eV": {"r²SCAN+rVV10": 0.09, "optB88-vdW": 0.1, "rev-vdW-DF2": 0.31}, "agreement": "The slab's 3 methods with dispersion agree on the sign, and span 0.22 eV, about a value near zero."}, {"quantity": "barrier, from the bound precursor to the saddle", "eV": {"r²SCAN+rVV10": 0.86, "optB88-vdW": 0.64, "rev-vdW-DF2": 0.57}, "agreement": "The slab's 3 methods with dispersion span 0.29 eV, or 34% of r²SCAN+rVV10's value."}, {"quantity": "that top less the same reaction's on the clean face, each from its own reactants apart, in its own cell and at its own best site, which needn't be the same one", "eV": {"r²SCAN+rVV10": 3.66, "optB88-vdW": 2.82, "rev-vdW-DF2": 3.14}, "agreement": "The slab's 3 methods with dispersion agree on the sign, and span 0.84 eV, or 23% of r²SCAN+rVV10's value."}, {"quantity": "reaction energy with all the products on the surface, from the layer and the gas apart", "eV": {"r²SCAN+rVV10": -0.34, "optB88-vdW": -0.26, "rev-vdW-DF2": -0.06}, "agreement": "The slab's 3 methods with dispersion agree on the sign, and span 0.28 eV, or 82% of r²SCAN+rVV10's value."}], "states": [{"state": "the reaction's top", "energy_eV": 0.09, "lengths_Å": {"C147–H150": 1.61, "H150–Ru80": 1.69, "C147–Ru80": 2.46}, "height_of_its_Hf_above_the_undisturbed_layer's_highest_heavy_atom_Å": 1.8, "bonded_neighbours_Å": {"Ru80": "H150 1.69, C147 2.46, 9 Ru at 2.63 to 2.75", "C147": "H151 1.10, H152 1.10, N148 1.41, Ru80 2.46", "H150": "Ru80 1.69"}, "bader_charges_e": {"Ru80": 0.09, "C147": 0.27, "H150": -0.07}, "work_function_eV": 2.81, "dipole_e_Å": 2.01}, {"state": "the products on the surface", "energy_eV": -0.34, "lengths_Å": {"C147–H150": 2.43, "H150–Ru80": 1.84, "C147–Ru80": 2.26}, "height_of_its_Hf_above_the_undisturbed_layer's_highest_heavy_atom_Å": 1.7, "bonded_neighbours_Å": {"Ru80": "H150 1.84, C147 2.26, 9 Ru at 2.62 to 2.81", "C147": "H152 1.09, H151 1.10, N148 1.43, Ru80 2.26", "H150": "Ru96 1.80, Ru76 1.83, Ru80 1.84"}, "bader_charges_e": {"Ru80": 0.18, "C147": 0.2, "H150": -0.24}, "work_function_eV": 2.92, "dipole_e_Å": 1.92}], "positions_Å": {"the reaction's top": "Ru80 1.38 0.75 12.40; Hf146 0.97 1.65 17.62; C147 1.57 0.40 14.83; N148 1.52 1.56 15.63; C149 2.43 2.61 15.25; H150 0.53 0.00 13.66; H151 2.59 0.04 14.63; H152 0.98 -0.40 15.28; H153 3.44 2.25 15.05; H154 2.47 3.40 16.01; H155 2.05 3.13 14.31; C156 0.23 -1.21 18.23; N157 -0.29 0.14 18.19; C158 -1.61 0.20 18.76; H159 0.30 -1.60 19.26; H160 -0.40 -1.89 17.65; H161 1.24 -1.26 17.80; H162 -2.05 1.20 18.68; H163 -1.61 -0.07 19.83; H164 -2.30 -0.50 18.25; C165 3.94 0.64 17.82; N166 2.77 1.22 18.45; C167 2.94 1.38 19.88; H168 3.79 0.55 16.74; H169 4.16 -0.36 18.23; H170 4.83 1.26 17.99; H171 2.05 1.83 20.33; H172 3.12 0.42 20.38; H173 3.79 2.04 20.11; C174 1.58 4.48 18.64; N175 0.54 3.50 18.37; C176 -0.74 3.97 18.86; H177 2.55 4.10 18.32; H178 1.39 5.42 18.11; H179 1.65 4.71 19.71; H180 -1.04 4.92 18.39; H181 -1.53 3.24 18.65; H182 -0.73 4.14 19.94"}, "notes_on_the_results": {"doubts": ["The search moved inhibitors by up to 1.9 Å across the face, and the energies include that. No barrier to those moves was calculated, so the layer may block more than this shows."]}}, {"sort": "scission of its Hf–NMe₂ bond", "equation": "Hf(NMe₂)₄ → Hf(NMe₂)₃* + NMe₂*", "outcome": "Its products didn't keep their bonds as DFT relaxed them."}, {"sort": "an attack at the S that anchors the inhibitor, with a ligand going to the face's Ru", "equation": "[CH₃S]* + Hf(NMe₂)₄ → NMe₂* + [CH₃S]Hf(NMe₂)₃", "outcome": "Its products lie above any top that was found, so it rises to them.", "doubts": ["Some of these results are doubtful; see the notes after them."], "values": [{"quantity": "reaction energy with its last product in the gas, from the layer and the gas apart", "eV": {"r²SCAN+rVV10": 1.25, "optB88-vdW": 1.18, "rev-vdW-DF2": 1.25}, "agreement": "The slab's 3 methods with dispersion agree on the sign, and span 0.07 eV, or 6% of r²SCAN+rVV10's value."}], "states": [{"state": "the surface without what leaves", "energy_eV": 1.25, "lengths_Å": {"N148–Ru84": 4.1}, "bonded_neighbours_Å": {"Ru84": "9 Ru at 2.54 to 2.72", "N148": "C149 1.46, C147 1.46, Ru83 2.16, Ru87 2.18"}, "bader_charges_e": {"Ru84": 0.0, "N148": -1.05}, "work_function_eV": 2.9, "dipole_e_Å": 1.93}], "notes_on_the_results": {"doubts": ["The surface without what leaves was built afresh from the undisturbed layer, which gave a lower form than the search's own. No path to that form was searched.", "In the learned potential its products didn't keep the equation's bonds while they lay together on the surface, so only their energy apart is given."]}}], "rates": {"celsius": [150, 250, 350], "gas_pressure_Pa": 10, "log10_collisions_with_a_site_per_second": [4.1, 4.1, 4.0], "the_whole_molecule": {"vibrations": "estimated", "entropy_of_adsorption_J_per_mol_K_at_250_C_and_1_bar": -277, "desorption": {"log10_rate_constant_per_second": {"r²SCAN+rVV10": [12.8, "at once", "at once"], "rev-vdW-DF2": ["at once", "at once", "at once"], "optB88-vdW": ["at once", "at once", "at once"]}}, "log10_share_of_sites_taken_if_it_did_not_react": {"r²SCAN+rVV10": [-8.7, -10.6, -11.8], "rev-vdW-DF2": [-14.8, -15.5, -16.0], "optB88-vdW": [-11.4, -12.7, -13.6], "spread": [6.1, 4.9, 4.2]}}, "reactions": [{"equation": "Hf(NMe₂)₄ → C₈H₂₃HfN₄* + H*, by C–H scission", "note": "By r²SCAN+rVV10 at 150 °C its H could return within a second, so its rate holds only if that H is carried off.", "vibrations": "estimated", "over_its_transition_state_from_the_bound_molecule": {"log10_prefactor_per_second_at_250_C": 14.8, "arrhenius_activation_energy_eV_at_250_C": {"r²SCAN+rVV10": 0.81, "rev-vdW-DF2": 0.52, "optB88-vdW": 0.6}, "log10_rate_constant_per_second": {"r²SCAN+rVV10": [5.1, 7.0, 8.2], "rev-vdW-DF2": [8.6, 9.8, 10.6], "optB88-vdW": [7.7, 9.0, 10.0], "spread": [3.5, 2.8, 2.4]}}, "log10_reverse_rate_constant_per_second": {"r²SCAN+rVV10": [7.9, 9.0, 9.7], "rev-vdW-DF2": [8.6, 9.5, 10.2], "optB88-vdW": [8.8, 9.7, 10.3], "spread": [0.9, 0.7, 0.6]}, "log10_chance_that_a_colliding_molecule_reacts_before_it_leaves": {"r²SCAN+rVV10": [-7.7, -7.7, -7.7], "rev-vdW-DF2": [-10.3, -9.8, -9.4], "optB88-vdW": [-7.8, -7.8, -7.7], "spread": [2.6, 2.1, 1.7]}, "log10_rate_per_site_per_second_if_it_were_the_only_reaction": {"r²SCAN+rVV10": [-3.6, -3.6, -3.6], "rev-vdW-DF2": [-6.2, -5.7, -5.4], "optB88-vdW": [-3.7, -3.7, -3.7], "spread": [2.6, 2.1, 1.8]}}, {"equation": "[CH₃S]* + Hf(NMe₂)₄ → NMe₂* + [CH₃S]Hf(NMe₂)₃, where the inhibitor's group is in square brackets", "note": "Its energy rises all the way to its products, with no transition state.", "vibrations": "estimated", "log10_rate_per_site_per_second_if_it_were_the_only_reaction": {"r²SCAN+rVV10": [-12.0, -9.2, -7.3], "rev-vdW-DF2": [-12.0, -9.2, -7.3], "optB88-vdW": [-11.2, -8.5, -6.8], "spread": [0.8, 0.7, 0.5]}}]}}, "run_times": ["annealing of the layer with the learned potential PET-MAD and D3(BJ), 2 runs (145 to 150 atoms): 438 to 1,762 s each on 16 vCPUs (AMD EPYC).", "search for the precursor's poses on the layer with the learned potential PET-MAD and D3(BJ), 2 runs (182 to 187 atoms): 865 to 1,113 s each on 16 vCPUs (AMD EPYC).", "search for the precursor's reaction in the layer with the learned potential PET-MAD and D3(BJ), 6 runs (182 to 187 atoms): 2,811 to 6,612 s each on 16 vCPUs (AMD EPYC).", "r²SCAN+rVV10 relaxation of a molecule in the DFT code, with the learned potential PET-MAD choosing the steps, 3 runs (33 to 37 atoms): 67 to 169 s each on 16 vCPUs (AMD EPYC).", "r²SCAN+rVV10 single point of a molecule in the DFT code, with a search for lower electronic states, 3 runs (33 to 37 atoms): 47 to 207 s each on 16 vCPUs (AMD EPYC, Intel Xeon).", "r²SCAN+rVV10 relaxation, with the learned potential PET-MAD choosing the steps, 21 runs (145 to 187 atoms): 82 to 2,213 s each on 16 vCPUs (AMD EPYC, Intel Xeon).", "anneals by molecular dynamics, and relaxations with a learned potential, and not DFT, 10 runs (182 to 187 atoms): 133 to 237 s each on one shared H100.", "r²SCAN+rVV10 single point, with a search for lower electronic states, 17 runs (145 to 187 atoms): 1,667 to 6,171 s each on 16 vCPUs (AMD EPYC, Intel Xeon).", "r²SCAN+rVV10 search for a saddle in the DFT code, with the learned potential PET-MAD choosing the steps, 8 runs (182 to 187 atoms): 409 to 1,252 s each on 16 vCPUs (AMD EPYC, Intel Xeon).", "rev-vdW-DF2 single point, with a search for lower electronic states, 17 runs (145 to 187 atoms): 722 to 3,057 s each on 16 vCPUs (AMD EPYC, Intel Xeon).", "optB88-vdW single point, with a search for lower electronic states, 17 runs (145 to 187 atoms): 702 to 2,539 s each on 16 vCPUs (AMD EPYC, Intel Xeon).", "rev-vdW-DF2 single point of a molecule in the DFT code, with a search for lower electronic states, 3 runs (33 to 37 atoms): 23 to 68 s each on 16 vCPUs (AMD EPYC, Intel Xeon).", "optB88-vdW single point of a molecule in the DFT code, with a search for lower electronic states, 3 runs (33 to 37 atoms): 24 to 49 s each on 16 vCPUs (AMD EPYC, Intel Xeon).", "r²SCAN+rVV10 held relaxation, with the learned potential PET-MAD choosing the steps, 2 runs (182 atoms): 267 to 438 s each on 16 vCPUs (AMD EPYC)."]}